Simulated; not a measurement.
{"formula": "Na3ScCl6", "space_group": "P2_1/c", "property": "band gap", "method": {"name": "HSE06, without phonons or spin–orbit coupling, but for the values that name the coupling", "program": "dft", "known_error": "In our tests on ten ionic halides to which it gave 4 to 6 eV, HSE06 was 1.1 to 2.6 eV narrower than the measured band gap."}, "notes": ["Coordinates of k are in the reciprocal axes of the conventional cell."], "structure": {"cell": {"a": 6.653, "b": 7.142, "c": 11.884, "beta": 123.66}, "sites": [["Na", "2a", 0, 0, 0], ["Na", "4e", 0.2127, 0.086, 0.7455], ["Sc", "2d", 0.5, 0, 0.5], ["Cl", "4e", 0.1306, 0.1774, 0.4354], ["Cl", "4e", 0.2601, 0.7036, 0.4255], ["Cl", "4e", 0.4037, 0.0531, 0.2665]], "relaxed_in": "r²SCAN", "starting_structure": "a calculated one from the Materials Project"}, "values": {"band_gap_eV": 5.63, "gap_type": "indirect", "valence_top_at": "Γ", "conduction_bottom_at": "zone-boundary point k = (0.5, 0, 0)", "least_direct_gap_eV": 5.66, "least_direct_gap_at": "Γ", "band_gap_with_spin_orbit_eV": 5.61}, "ground_state": {"method": "r²SCAN", "program": "dft", "energy_above_hull_meV_per_atom": 0, "band_gap_eV": 4.48, "magnetic_order": "none"}, "notes_on_the_results": {"notes": ["The gap with spin–orbit coupling is HSE06's, less the 0.02 eV that the coupling takes from the gap in r²SCAN on this structure."]}, "run_times": {"this_property": ["HSE06 single point with band energies (20 atoms, 12 k-points, bands at 7 k-points): 36 s on 16 vCPUs (AMD EPYC).", "r²SCAN+SOC single point with band energies (20 atoms, 24 k-points, with a search for the band edges over many further k-points): 21 s on 16 vCPUs (AMD EPYC).", "Together these used 15 vCPU-minutes.", "Of these, the runs added for a study of the band edges with spin–orbit coupling (methods run: r²SCAN+SOC) used 5.6 vCPU-minutes.", "A calculation may also rest on runs that weren't added for it."]}}